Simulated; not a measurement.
{"formula": "Sr2RhPt3Ga4", "space_group": "P-4m2", "property": "relaxed structure and formation energy", "method": {"name": "r²SCAN", "program": "our DFT code", "known_error": "On alloys and other crystals with few anions or none in our tests, it missed measured formation enthalpies by 0.05 eV per atom and volumes by 1.5% on average. Its competing phases and elements may have used any of our builds. Put on one zero, their energies agreed within 0.13 meV per atom in nine of ten, but about one magnetic run in fifty ended in another state."}, "notes": ["A learned potential took the relaxation's first steps, and DFT finished it. No distortion of lower symmetry was looked for, except any that an order of spins or orbitals brings, so the crystal may be unstable against one.", "The values with spin–orbit coupling rest on a further run, with no atom moved. All the others leave it out. In our tests on six compounds, our DFT code and VASP differed by 0.01 eV per atom on average in the coupling's effect on the formation energy.", "The hull is built from a list of measured and predicted phases of these elements, in the same method. Most of those were relaxed by a learned potential and then loosely by DFT, which in a few left the potential's cell as it was.", "In our tests the cohesive energies of 22 transition metals missed by 0.4 eV per atom on average, and a compound carries its elements' errors in proportion.", "The states at the Fermi level are averaged over about 0.1 eV.", "A label such as Pt1 counts that element's sites, in the structure's order.", "The formation energy is relative to fcc Sr (ferromagnetic in r²SCAN, unlike the real metal; the moments lower that metal by about 8 meV per Sr atom), fcc Rh, fcc Pt and α-Ga.", "Our list of phases has no other structure of this formula, so none was compared."], "values": {"formation_energy_eV_per_atom": -0.918, "energy_above_hull_meV_per_atom": 0, "cohesive_energy_eV_per_atom": 4.66, "band_gap_eV": 0.0, "states_at_fermi_level_per_eV_per_atom": 0.38, "unenhanced_sommerfeld_coefficient_mJ_per_K2_per_mol_of_atoms": 0.89, "density_g_per_cm3": 9.75, "volume_Å3_per_atom": 19.45, "magnetic_order": "none", "formation_energy_with_spin_orbit_eV_per_atom": -0.9, "band_gap_with_spin_orbit_eV": 0.0, "states_at_fermi_level_with_spin_orbit_per_eV_per_atom": 0.38, "dimensions_of_bonding": 3, "is_polar": false, "nearest_neighbours_Å": {"Pt–Ga": 2.51, "Rh–Ga": 2.51, "Sr–Ga": 3.31}, "neighbours": {"Sr": "8 Ga (4 at 3.31 and 4 at 3.41 Å), 6 Pt (4 at 3.32 and 2 at 3.34 Å) and 2 Rh at 3.34 Å", "Rh": "4 Ga at 2.51 Å, 4 Pt at 3.06 Å and 4 Sr at 3.34 Å [distorted cuboctahedron]", "Pt1": "4 Ga at 2.51 Å, 4 Rh at 3.06 Å and 4 Sr at 3.34 Å [distorted cuboctahedron]", "Pt2": "5 Ga at 2.55 Å and 4 Sr at 3.32 Å", "Ga1 and Ga2": "4 Pt at 2.55 Å, 4 Ga at 3.06 Å and 4 Sr at 3.41 Å [distorted cuboctahedron]", "Ga3": "2 Rh at 2.51 Å, 3 Pt (2 at 2.51 and 1 at 2.55 Å) and 4 Sr at 3.31 Å"}, "lowest_mixture_of_other_formulas": [{"formula": "SrPt2Ga2", "space_group": "P4/nmm", "share_of_atoms": 0.75, "formation_energy_eV_per_atom": -0.935, "structure_is_from": "Alexandria"}, {"formula": "SrRh2Ga2", "space_group": "Fddd", "share_of_atoms": 0.25, "formation_energy_eV_per_atom": -0.768, "structure_is_from": "the Materials Project"}], "energy_above_that_mixture_meV_per_atom": -25}, "structure": {"cell": {"a": 4.333, "c": 10.361}, "sites": [["Sr", "2g", 0, 0.5, 0.2454], ["Rh", "1a", 0, 0, 0], ["Pt", "1b", 0.5, 0.5, 0], ["Pt", "2g", 0, 0.5, 0.6307], ["Ga", "1c", 0.5, 0.5, 0.5], ["Ga", "1d", 0, 0, 0.5], ["Ga", "2g", 0, 0.5, 0.8768]], "relaxed_in": "r²SCAN", "before_relaxation": {"source": "a calculated one from the Alexandria database", "space_group": "P-4m2", "cell": {"a": 4.361, "c": 10.5}, "sites": [["Sr", "2g", 0, 0.5, 0.2447], ["Rh", "1a", 0, 0, 0], ["Pt", "1b", 0.5, 0.5, 0], ["Pt", "2g", 0, 0.5, 0.6316], ["Ga", "1c", 0.5, 0.5, 0.5], ["Ga", "1d", 0, 0, 0.5], ["Ga", "2g", 0, 0.5, 0.8761]]}}, "notes_on_the_results": {"notes": ["The relaxed crystal is itself among the listed phases, one from Alexandria.", "No lower state came from starting with parallel spins."]}, "run_times": {"relaxation_and_ground_state": ["The learned potential PET-MAD, first guess at the structure, which DFT may not use (10 atoms): 16 s on 4 vCPUs (AMD EPYC).", "Our DFT code, r²SCAN single point, 5 runs (10 atoms): from 11 s (192 k-points, light settings) to 24 s (432 k-points) on 4 vCPUs (AMD EPYC), summing to 93 s.", "Our DFT code, r²SCAN relaxation (10 atoms, 196 k-points, 5 steps): 26 s on 4 vCPUs (AMD EPYC).", "Our DFT code, r²SCAN relaxation (10 atoms, 432 k-points, 4 steps): 16 s on 16 vCPUs (AMD EPYC).", "Our DFT code, r²SCAN single point with band energies (10 atoms, 256 k-points, bands at 115 k-points): 15 s on 16 vCPUs (AMD EPYC).", "Our DFT code, r²SCAN single point with density of states (10 atoms, 147 k-points, 1,176-point k-mesh for the density of states): 17 s on 16 vCPUs (AMD EPYC).", "Our DFT code, r²SCAN+SOC single point with density of states (10 atoms, 147 k-points, 1,176-point k-mesh for the density of states): 43 s on 16 vCPUs (AMD EPYC).", "Together these used 33 vCPU-minutes."]}}